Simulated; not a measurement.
{"formula": "Hf6FeSn2", "space_group": "P-62m", "property": "magnetic ordering temperature, exchange couplings and magnons", "method": {"name": "r²SCAN linear response, with a classical Monte Carlo", "program": "The DFT code and UppASD 6.0.2"}, "notes": ["The spins are turned slightly, with all the electrons free to relax, and the energy is mapped on E = −Σ J e·e over pairs of unit vectors, so a positive J favours parallel spins.", "The Curie–Weiss temperature is much rougher than an ordering temperature, and can have the wrong sign where couplings compete.", "A coupling's neighbours are the number of such pairs that an atom of its first site has, on average.", "An element's sites are numbered as they come in the structure.", "The values leave out spin–orbit coupling.", "The remaining notes are on the crystal's structure and ground state.", "r²SCAN can give a metal moments that are too large, or that the real one lacks, and can choose the wrong order."], "caution": "Some of these results are doubtful; see the notes after them.", "structure": {"cell": {"a": 7.934, "c": 3.411}, "sites": [["Hf", "3f", 0.3869, 0, 0], ["Hf", "3g", 0.757, 0, 0.5], ["Fe", "1a", 0, 0, 0], ["Sn", "2d", "1/3", "2/3", 0.5]], "relaxed_in": "r²SCAN", "starting_structure": "a calculated one from the Open Quantum Materials Database"}, "values": {"curie_temperature_K": null, "mean_field_temperature_K": 350, "curie_weiss_temperature_K": 350, "model_keeps_the_order": true, "magnon_bandwidth_meV": 332, "mean_spins_with_what_they_induce_μB": {"Fe": 0.88}, "chief_couplings": [{"pair": "Fe–Fe", "distance_Å": 3.41, "neighbours": 2, "J_meV": 34.6}, {"pair": "Fe–Fe", "distance_Å": 6.82, "neighbours": 2, "J_meV": 9.6}, {"pair": "Fe–Fe", "distance_Å": 8.64, "neighbours": 12, "J_meV": 0.34}]}, "ground_state": {"method": "r²SCAN", "program": "dft", "energy_above_hull_meV_per_atom": 0, "magnetic_order": "ferromagnetic", "kind_of_order_is_decided_in_this_method": false}, "notes_on_the_results": {"notes": ["In this calculation it is a metal. The moment on Hf2 (0.13 μB) counts as induced, and not as a spin. Induced moments are by Hirshfeld's partitioning.", "All of one atom's couplings add up to: Fe +90.4 meV. The model fades them out between 12 and 24 Å, and each sum is of the faded ones, though the chief couplings are given whole.", "This order isn't quite stable in the model, but cooling it in UppASD finds nothing that is lower by a thousandth of its energy.", "In a classical Monte Carlo (UppASD) it orders at 58 K, against 350 K in mean field. Its couplings of over a twentieth of the strongest join the spins only into chains. The Monte Carlo's figure then rests on what little holds the order together, and on the shape of the sample that was simulated, so it isn't given as a value. Whether and where the real crystal orders would also depend on quantum fluctuations and on the anisotropy, which is left out.", "The magnons are from linear spin-wave theory without anisotropy, and some spins twist almost freely, at least in one direction, so no stiffness is given for the long waves. The higher magnons would be broadened by the electrons' spin flips. The model holds these small moments at a fixed size, so its magnons may be far off.", "The response is on a k-mesh of 735 points, with a smearing of 0.1 eV.", "A metal's distant couplings converge slowly. In our test on 142 metals of up to 16 atoms, by the force theorem, a k-mesh 1.5 times as fine, with the couplings faded out by 36 Å, changed the mean-field temperature by a median 1%. It changed those stiffnesses and magnon speeds that we would give as values by a median 3%, and one in ten by over 14%, and it reversed the order's stability against small turns in 9 of the metals.", "The remaining notes are on the crystal's structure and ground state.", "The magnetic order is undecided, since the lowest states are too close to rank with confidence."]}, "run_times": {"this_property": ["r²SCAN single point (9 atoms, 128 k-points, spin-polarised, light settings): 21 s on 4 vCPUs (AMD EPYC).", "r²SCAN single point with exchange couplings (9 atoms, 735 k-points, spin-polarised): 13 min on 16 vCPUs (Intel Xeon).", "UppASD, classical Heisenberg Monte Carlo temperature scan with the model's ground state and spin waves (1 spin and 157 couplings per cell, supercells of some thousands of spins): 4.0 min on 2 vCPUs (AMD EPYC).", "Together these used 3.6 vCPU-hours."]}}